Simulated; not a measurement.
{"formula": "HfNiSn", "space_group": "F-43m", "property": "relaxed structure and ground state", "method": {"name": "r²SCAN+rVV10", "program": "dft", "spin_orbit_shift_from": {"band gap": "r²SCAN+rVV10+SOC", "formation energy": "r²SCAN+rVV10+SOC"}, "in_general": "The crystal is relaxed with density functional theory in a plane-wave PAW code, using r²SCAN+rVV10, with spin. That is r²SCAN, a meta-GGA functional, with the nonlocal rVV10 term for dispersion forces. DFT starts from a learned potential's guess (PET-MAD or PET-OMat) where that lies near the starting structure, and from the starting structure too where the guess goes far. A few collinear magnetic orders are tried wherever a moment survives, and the relaxation keeps the starting symmetry unless such an order lowers it. All this is at 0 K, for perfectly ordered crystals, without zero-point energy, spin–orbit coupling or a Hubbard U.", "caveats": ["In tests, the formation energies of hafnium's oxides and nitrides differed by up to 0.07 eV per atom between programs that used the same functional."]}, "structure": {"cell": {"a": 6.056}, "sites": [["Hf", "4a", 0, 0, 0], ["Ni", "4c", 0.25, 0.25, 0.25], ["Sn", "4b", 0.5, 0.5, 0.5]], "relaxed_in": "r²SCAN+rVV10", "starting_structure": "a calculated one from the Materials Project", "before_relaxation": {"space_group": "F-43m", "cell": {"a": 6.069}, "sites": [["Hf", "4a", 0, 0, 0], ["Ni", "4c", 0.25, 0.25, 0.25], ["Sn", "4b", 0.5, 0.5, 0.5]]}}, "values": {"volume_Å3_per_atom": 18.51, "density_g_per_cm3": 10.64, "formation_energy_eV_per_atom": -0.701, "cohesive_energy_eV_per_atom": 5.72, "band_gap_eV": 0.51, "least_direct_gap_eV": 1.4, "formation_energy_with_spin_orbit_eV_per_atom": -0.7, "band_gap_with_spin_orbit_eV": 0.44, "magnetic_order": "none"}, "notes_on_the_results": {"notes": ["Relaxed HfNiSn: space group F-43m, 3 atoms in the primitive cell, 18.51 Å³ per atom, 10.64 g/cm³", "Neighbours: Hf has 4 Ni at 2.62 Å and 6 Sn at 3.03 Å. Ni has 4 Sn at 2.62 Å and 4 Hf at 2.62 Å. Sn has 4 Ni at 2.62 Å and 6 Hf at 3.03 Å.", "Formation energy: −0.701 eV per atom, from hcp Hf (space group P6_3/mmc), ferromagnetic fcc Ni (space group Fm-3m) and grey Sn (space group Fd-3m).", "Magnetism: no moments survive from a start with parallel spins.", "Band gap (r²SCAN+rVV10): 0.51 eV, indirect, from Γ to X. The least direct gap is 1.40 eV, at X.", "Band gap in r²SCAN+rVV10, with spin–orbit coupling: 0.44 eV, against 0.51 eV without it. With it the least direct gap is 1.16 eV.", "In r²SCAN+rVV10 the coupling raises the formation energy by 0.001 eV per atom, to −0.700."]}, "run_times": {"this_calculation": ["r²SCAN+rVV10 single point, 4 runs (3 atoms): from 3 s (6×6×6 k-mesh) to 15 s (6×6×6 k-mesh, spin-polarised) on 4 vCPUs (AMD EPYC), summing to 26 s.", "r²SCAN+rVV10 relaxation (3 atoms, 7×7×7 k-mesh, 4 steps): 8 s on 4 vCPUs (AMD EPYC).", "r²SCAN+rVV10 single point with band energies, 2 runs (3 atoms, 432 k-points): 3 s (bands at 6 k-points) and 5 s (bands at 84 k-points) on 4 vCPUs (AMD EPYC).", "r²SCAN+rVV10+SOC single point with band energies (3 atoms, 6×6×6 k-mesh, bands at 9 k-points): 10 s on 4 vCPUs (AMD EPYC).", "Together these used 3.5 vCPU-minutes."]}}